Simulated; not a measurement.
{"formula": "Pd5InAs", "space_group": "P4/mmm", "property": "phonon-limited electrical resistivity", "method": {"name": "Harmonic phonons and their coupling to the electrons by linear response in r²SCAN, without spin–orbit coupling, and then the Boltzmann equation, whose result our own script scales to the converged plasma energy", "program": "dft", "known_error": "In our tests it gave 0.35 to 1.6 times the measured resistivities of 37 compounds, and typically 0.85 times."}, "notes": ["The mesh of phonons stands for a supercell 12 Å wide. The electrons' smearing of 0.4 eV, with which the phonons were calculated, can hide a weak charge-density wave. For the sums over the Fermi surface, the phonons and their coupling were interpolated onto a much denser mesh.", "The resistivity that is given without an axis is the inverse of the conductivity's mean over directions, the mean free path is a mean too, and the plasma energy a root mean square.", "The mean free path isn't scaled to the converged plasma energy, and its convergence with the mesh for the Fermi surface wasn't checked. With an eighth of the points on the mesh for the Fermi surface, the resistivity comes out within 1%, and the wire's differs by under 1%. The full mesh's density of states is within 3% of the converged one. The phonons' own mesh wasn't refined. At q = (0.5, 0, 0), q = (0.5, 0, 0.5), q = (0.5, 0.5, 0) and q = (0.5, 0.5, 0.5) in the reciprocal axes of the cell that is given, where a distortion would double the primitive cell, the phonons are merely interpolated, so an instability there could be missed.", "In our tests on 20 superconductors, λ in r²SCAN was typically 1.5 times the value inferred from experiment."], "structure": {"cell": {"a": 4.01, "c": 7.035}, "sites": [["Pd", "1a", 0, 0, 0], ["Pd", "4i", 0, 0.5, 0.2881], ["In", "1c", 0.5, 0.5, 0], ["As", "1b", 0, 0, 0.5]], "relaxed_in": "r²SCAN", "starting_structure": "a calculated one from the Materials Project"}, "values": {"resistivity_300K_microohm_cm": 13, "resistivity_by_axis_300K_microohm_cm": {"a": 15, "c": 9.8}, "resistivity_rise_300K_percent_per_K": 0.35, "resistivity_77K_microohm_cm": 2.3, "resistivity_of_8nm_wire_along_best_of_three_axes_300K_microohm_cm": 40, "current_weighted_mean_free_path_300K_nm": 29, "drude_lifetime_300K_fs": 36, "electronic_thermal_conductivity_by_wiedemann_franz_300K_W_per_m_K": 57, "plasma_energy_eV": 3.3, "plasma_energy_by_axis_eV": {"a": 3.1, "c": 3.6}, "root_mean_square_fermi_speed_1e6_m_per_s": 0.67, "states_of_both_spins_at_fermi_level_per_eV_per_atom": 0.15, "electron_phonon_coupling_lambda": 0.11, "transport_electron_phonon_coupling": 0.12, "phonon_energy_below_which_half_of_the_transport_coupling_lies_meV": 13, "phonon_energy_below_which_half_of_the_resistivity_at_77K_lies_meV": 11}, "ground_state": {"method": "r²SCAN", "program": "dft", "energy_above_hull_meV_per_atom": 0, "magnetic_order": "none"}, "notes_on_the_results": {"notes": ["In μΩ cm, the resistivity is 1207 times the transport coupling, λ_tr, over the square of the plasma energy in eV, times 0.97 for how fully 300 K excites the phonons, and times 0.99 for the rest: the current favours the states that scatter least, and the bands change within kT of the Fermi level. The rise with temperature and the value at 77 K are by Ziman's formula, which at 77 K lay 10 to 80% above the full Boltzmann equation in our tests.", "The wire is a square one along c, the best of three directions at right angles, whose walls scatter every electron diffusely. Wires in other directions may differ: in our two tests on cubic metals, they gave up to 7% more in NiAl, and about twice as much in ReO₃."]}, "run_times": {"this_property": ["r²SCAN single point, 2 runs (7 atoms): 7 s (72 k-points) and 8 s (720 k-points) on 4 vCPUs.", "r²SCAN relaxation (7 atoms, 384 k-points, 2 steps): 13 s on 4 vCPUs (Intel Xeon 6975P-C).", "r²SCAN DFPT electron–phonon coupling with its ground state, Boltzmann resistivity and Eliashberg equations (7 atoms, 486 k-points, 18-point q-mesh, 9,216-point fine k- and q-mesh): 4.3 min on 60 vCPUs (AMD EPYC).", "Together these used 4.4 vCPU-hours."]}}